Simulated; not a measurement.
{"formula": "DyPS4", "space_group": "I4_1/acd", "property": "point defect", "of": {"defect": "interstitial Dy"}, "method": {"name": "r²SCAN supercell at one k-point, searched from several starting structures in PBEsol, corrected for its size, and set against HSE06's band edges, with the 4f electrons of Dy held in the core, as many as Dy³⁺ has", "program": "VASP 6.6.1, with our DFT code for the band edges and the permittivity, and pydefect 0.10.1 for the correction", "known_error": "This sort of defect wasn't checked systematically, but donors' levels deeper than 0.1 eV were 0.4 eV from measured ones on average, and anion vacancies' 0.6 eV; any level at which the 4f shell of Dy gains or loses an electron is missing, and so is any charge that needs one; formation energies were 0.5 eV off for Schottky and Frenkel pairs, nearly all in halides, and a like calculation of neutral oxygen vacancies was 0.8 eV off."}, "notes": ["Charges from +3 to −1 were calculated, in a supercell of 48 atoms whose images lie 10.7 Å apart. There, at one mean-value k-point, away from Γ, VASP relaxed 14 defect structures with PBEsol, and then, with r²SCAN, the best at each charge that the defect held. A relaxation stops, often at its first step in the second functional, once it is predicted to gain under 4 meV more in the first or 8 meV in the second, and that gain is counted. One that runs out of steps may have up to 50 meV left. The size correction (after Kumagai and Oba) uses a static permittivity of 10.3 to 11.7 by axis.", "Aligned by the mean electrostatic potential, HSE06's valence-band top lies 0.41 eV below r²SCAN's, and its conduction-band bottom 0.22 eV above r²SCAN's, whose gap is 2.58 eV with the supercell's settings. The 4f electrons of Dy are held in the core, so any band edge, level or trapping that they would bring is left out. Unless it is said below, a deep level stays put while those edges move, so its depth changes by that edge's shift.", "The remaining notes are on the crystal's structure and ground state.", "Dy is calculated as trivalent, with its 4f electrons held in the core, so their moment and levels are left out. Its PAW file is pslibrary's, regenerated with an added f projector that was set by agreement with VASP.", "The gap in r²SCAN is usually too narrow, but the 4f levels that are left out, above all Pr's and Tb's, can really lie inside a wide gap, and make the real one narrower still."], "caution": "Some of these results are doubtful; see the notes after them.", "structure": {"origin_choice": 2, "cell": {"a": 10.723, "c": 19.05}, "sites": [["Dy", "8a", 0, 0.25, 0.375], ["Dy", "8b", 0, 0.25, 0.125], ["P", "16e", 0.0376, 0, 0.25], ["S", "32g", 0.0661, 0.0042, 0.8394], ["S", "32g", 0.0878, 0.1134, 0.0033]], "relaxed_in": "r²SCAN", "starting_structure": "a measured one from the Crystallography Open Database"}, "values": {"host_band_gap_eV": 3.21, "stable_charges": [3, 1, 0], "transition_levels": [{"charges": "+3/+1", "above_valence_band_eV": 1.81, "below_conduction_band_eV": 1.4}, {"charges": "+1/0", "above_valence_band_eV": 2.98, "below_conduction_band_eV": 0.23, "kind": "probably a shallow donor"}], "formation_energy_with_fermi_level_at_valence_band_top_eV": {"+3": -1.82, "+2": 0.21, "+1": 1.79, "0": 4.78}, "formation_energy_with_fermi_level_in_mid_gap_eV": 2.99, "growth_for_these_energies": {"favours_the_defect": "most", "chemical_potentials_from_elements_at_0_K_eV": {"Dy": -5.24}, "in_equilibrium_with": ["elemental P", "solid Dy₂S₃ (structure by analogy)"]}, "opposite_growth": {"chemical_potentials_from_elements_at_0_K_eV": {"Dy": -6.54}, "in_equilibrium_with": ["elemental S", "solid P₂S₇ from the Materials Project"], "adds_to_formation_energy_eV": 1.3}, "unpaired_electrons_outside_4f_shells": {"+3": 0, "+1": 0, "0": 1}, "capture_of_a_carrier": {"charge_before": 2, "captures": "electron", "zero_phonon_line_eV": 1.63, "relaxation_energy_eV": 1.07, "mean_phonon_energy_meV": 8, "huang_rhys_factor": 141.8, "classical_barrier_to_nonradiative_capture_eV": 0.07, "emission_peak_if_radiative_eV": null, "emission_width_at_300_K_eV": null}}, "ground_state": {"method": "r²SCAN", "program": "our DFT code", "energy_above_hull_meV_per_atom": 0, "magnetic_order_without_4f_moments": "none"}, "notes_on_the_results": {"notes": ["The level (+3/+1) takes more than one electron at once (negative U), and there the charge +2 lies 0.23 eV higher. At a charge of 0 the electron has a wide orbital made of the band's own states, so that electron's energy is counted from the conduction-band bottom, and moves with it from r²SCAN to HSE06.", "At a charge of +3, it has 7 S at 2.71 to 3.11 Å and 2 P at 3.08 to 3.15 Å. At a charge of +1, it has 7 S at 2.67 to 3.20 Å, and one P atom has moved 1.5 Å off its site. At a charge of 0, with one unpaired electron and 48% of the atoms' spin on four Dy, it has 7 S at 2.68 to 3.20 Å, and one P atom has moved 1.5 Å off its site.", "From its element at 0 K, whatever else that would form, it costs 5.24 eV less.", "At a charge of +2 the defect can capture an electron from the conduction-band bottom, which frees 1.63 eV. The atoms then move, by 13.9 amu^½ Å in mass-weighted distance, and give 1.07 eV to phonons, so the emission peaks at 0.55 eV. Of that relaxation, 0.18 eV is the correction for the cell's size, mostly for the ions' polarisation beyond it. The motion and its forces are only those within the cell. By the forces that set off that motion, the phonons' mean energy is 8 meV, and so the Huang–Rhys factor is 142. That makes the band 0.21 eV wide at half its height in the cold, and 0.56 eV at 300 K. The two states' parabolas cross 0.07 eV up, which is the classical barrier to capture without light. Any error in HSE06's gap passes into these energies. This capture is at the level (+2/+1), 1.58 eV above the valence-band top and 1.63 eV below the conduction-band bottom. That isn't among the levels above, since the state at a charge of +2 misses being stable by 0.23 eV where it comes nearest. In that state, with one unpaired electron and 70% of the atoms' spin on two Dy, it has 8 S at 2.75 to 3.28 Å and 2 P at 3.10 Å. Stiff modes rule the phonons' mean energy, so the Huang–Rhys factor is a lower bound. This isn't the light of a transition within Dy's own d or f shells, which wasn't calculated. By these energies so much of what the capture frees goes to phonons that it would hardly give light, so its peak and width are only for information. The electron is taken from its band's edge, though by this method it first traps itself in this crystal, by perhaps 0.24 eV, which would lower the zero-phonon line by as much. In our tests in GaN, this method's emission peaks were 0.15 to 0.9 eV too low.", "At a charge of +1 at least one starting structure didn't settle, or rearranged the whole cell, and is left out.", "These further numbers aren't settled. A state at a charge of −1 isn't counted, since a carrier is too loosely held for this method to be trusted on its energy. If it is counted, then by r²SCAN's own states, at +3, +2, +1, 0 and −1, (0/−1) lies 0.13 eV below the conduction-band bottom. A carrier in a wide orbital is counted from its band edge there, and moves with it from r²SCAN to HSE06. The energy of so spread an electron depends on the cell. At its one k-point, the perfect crystal's lowest empty level lies 0.11 eV above the conduction-band bottom.", "With the Fermi level less than 0.61 eV above the valence-band top its energy is below zero, so it would form until it had pushed the Fermi level back.", "The level (+1/0) is probably shallow, since nearly all of its depth is the correction for the cell's size. The size correction reaches 1.9 eV, so the energy at a charge of +3 is less sure. Each charge's spin was chosen at a k-point that splits degenerate levels, and in PBEsol unless another came close there, so a higher one may be the true one. Only its likeliest places were calculated, so a lower one may have been missed. Only the nearest neighbours are listed, so longer bonds may be left out. HSE06 often makes so wide a gap too narrow, by a few tenths of an eV or, in the widest, by over 2 eV, so levels may lie further from one edge or both than is given, and one just inside the true gap may be missed. The edges' error also passes into the formation energies of charged states, and of those with a shallow or localised carrier."]}, "run_times": {"this_property": ["Our DFT code, r²SCAN single point (48 atoms, 16 k-points): 21 s on 4 vCPUs (Intel Xeon).", "Our DFT code, HSE06 single point with band energies (48 atoms, 2×2×2 k-mesh, bands at 2 k-points): 3.8 min on 32 vCPUs (AMD EPYC).", "Our DFT code, r²SCAN single point with band energies (48 atoms, 16 k-points, bands at 4 k-points): 16 s on 16 vCPUs (AMD EPYC).", "Our DFT code, r²SCAN DFPT Γ-point phonons, permittivity and Born charges with their ground state (48 atoms, 16 k-points, 16-point k-mesh for the field's response in a reduced basis): 17 min on 32 vCPUs (AMD EPYC).", "pydefect, finite-size charge corrections, 17 runs: 2 to 4 s each on 4 vCPUs, summing to 46 s.", "Its runs, timed or not, include those on the perfect crystal, and any on an element, but not those behind its hull of competing phases."]}}